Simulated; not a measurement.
{"formula": "Rb3MnCl5", "space_group": "I4/mcm", "property": "magnetocrystalline anisotropy and orbital moments", "method": {"name": "r²SCAN with spin–orbit coupling, in the projected form, by second variation", "program": "dft", "known_error": "On insulators with first-row d³ or high-spin d⁵ ions in our tests, it missed the measured anisotropy by up to 0.35 meV per magnetic atom. On eight of those in the DFT code, second variation missed by up to 0.13 meV, which was half of that crystal's measured value, and gave the wrong sign for one with a tiny anisotropy. r²SCAN has no unique form for spins that can tilt. On 60 random magnets with small cells, in the DFT code but with older PAW data and coarser k-meshes, the spin–orbit part in its multicollinear form, which we trust less, differed from the projected form's by a median of 21%, and had the other sign for 6. In the projected form, second variation came within 10% of self-consistent runs for 56 of the 58 of those that had both."}, "notes": ["The anisotropy is for 0 K, and includes the dipolar energy. We haven't tested the orbital moments against measurements.", "An element's sites are numbered as they come in the structure.", "The remaining notes are on the crystal's structure and ground state.", "In our tests on five chlorides and bromides, the gap in r²SCAN with a U was up to 1.5 eV too narrow.", "r²SCAN+U+rVV10 can choose the wrong magnetic order, or give one to a crystal that really has none."], "caution": "Some of these results are doubtful; see the notes after them.", "structure": {"cell": {"a": 8.614, "c": 14.517}, "sites": [["Rb", "4a", 0, 0, 0.25], ["Rb", "8h", 0.1569, 0.6569, 0], ["Mn", "4b", 0, 0.5, 0.25], ["Cl", "4c", 0, 0, 0], ["Cl", "16l", 0.1521, 0.6521, 0.3493]], "relaxed_in": "r²SCAN+U+rVV10 (U = 1.7 eV on Mn)", "starting_structure": "a calculated one from the Alexandria database"}, "values": {"anisotropy_constant_MJ_per_m3": -0.001, "anisotropy_energy_meV_per_magnetic_atom": -0.0017, "easy_plane_at_right_angles_to": "c", "direction_is_clear_of_the_known_error": false, "orbital_moments_μB": {"spins along c": {"Mn": 0.004}, "spins along a": {"Mn": 0.005}}}, "ground_state": {"method": "r²SCAN+U+rVV10", "program": "dft", "energy_above_hull_meV_per_atom": 19, "magnetic_order": "antiferromagnetic"}, "notes_on_the_results": {"notes": ["In the calculated order, spins are opposed in all of the Mn–Mn pairs at 6.09 Å and in all at 7.26 Å. The real crystal's pattern can be another.", "Spin–orbit coupling is added to the collinear state by second variation. In r²SCAN the spin moments within atomic spheres are Mn ±4.25, Cl2 ±0.05 μB. This calculation leaves out the U, so its moments and gap differ from the ground state's. Without spin–orbit coupling, and on a rough k-mesh, the gap is about 4.1 eV.", "The spins come out lying in the plane at right angles to c. Along c they cost 0.0017 meV per magnetic atom more, so K = −0.0010 MJ/m³. K is less than semilocal functionals usually miss by in an insulator, so which direction is easier isn't settled.", "In meV per magnetic atom, the energy along a less that along c is made of −0.0091 from spin–orbit coupling in second variation and +0.0075 from the dipolar fields between the atoms (without a sample's shape). Half the change in each element's spin–orbit energy is Rb +0.0026, Mn −0.0026, Cl −0.0091. That splits what two elements cause together equally between them, and would add up to the first part if second order were exact.", "Orbital moments are means over a site's atoms, projected on orthogonalised (Löwdin) atomic orbitals, in second variation, and positive where parallel to the atom's spin.", "The dipolar part is summed over the spin density of the run without spin–orbit coupling. It leaves out each atom's field on itself, taking an atom to be all the points that lie nearest to it. With touching spheres as the atoms, it would be +0.0049 meV per magnetic atom, in place of +0.0075.", "In its projected form, r²SCAN sees the spin density only along the direction that is being tested, so a tilt of the spins away from that direction has no exchange field.", "The finest k-mesh has 128 points, with a smearing of 0.05 eV. The directions are compared by their free energies at that smearing. The PAW data and the cutoff, of 528 eV, are the defaults of the DFT code."]}, "run_times": {"this_property": ["r²SCAN single point (18 atoms, 16 k-points, spin-polarised): 17 s on 4 vCPUs (Intel Xeon).", "NumPy and SciPy, dipolar sum over the spin density: 25 s on 4 vCPUs (Intel Xeon).", "r²SCAN single point with force-theorem magnetic anisotropy, continued from the converged state, 2 runs (18 atoms, 16 k-points, spin-polarised): 53 s and 1.8 min (128-point k-mesh for the non-self-consistent bands) on 4 vCPUs (Intel Xeon).", "Together these used 14 vCPU-minutes."]}}